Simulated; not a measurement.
{"formula": "Pu2Ir3Al", "space_group": "R-3m", "property": "Mössbauer parameters", "of": {"nucleus": "193Ir"}, "method": {"name": "r²SCAN", "program": "dft", "known_error": "These runs use the DFT code's usual PAW data, as the ground state did."}, "notes": ["The hyperfine field rests on the calculated magnetic order, leaves out its orbital and dipolar parts, which can be as large, and isn't given as a value. It has hardly been tested at this nucleus, and may be several times off.", "Spin–orbit coupling is left out, which can move the gradients at and beside Pu and Ir. In our tests it moved some heavy elements' by next to nothing, and Bi's in Bi₂Se₃ by over half.", "The gradients are those of the magnetic state, whose order, uneven filling of the orbitals or slight distortion can give a site a gradient or an asymmetry that the structure's symmetry forbids.", "Where the asymmetry is near 1, the signs and Vzz's axis say little.", "A range runs over a site's atoms, which the magnetic state makes differ.", "The remaining notes are on the crystal's structure and ground state.", "A partly filled 5f shell has several states in r²SCAN, and a calculation can end in one that is up to 0.1 eV per atom above the lowest, with another gap and another ranking of the magnetic orders. In our tests, r²SCAN's volumes for metals with moments on plutonium ran from 6% too small to 10% too large.", "The ground state's moments on plutonium are the spins alone, without the orbital moments that spin–orbit coupling brings. The real moments on plutonium, and their order, may be quite different, and in many such metals they vanish.", "DFT can miss strong correlation in the 5f bands of plutonium, so the real states at the Fermi level may be quite different.", "r²SCAN can give a metal moments that are too large, or that the real one lacks, and can choose the wrong order."], "caution": "The crystal's structure or ground state is in some doubt; see the notes after the results.", "structure": {"cell": {"a": 5.623, "c": 11.708}, "sites": [["Pu", "6c", 0, 0, 0.3786], ["Ir", "9d", 0.5, 0, 0.5], ["Al", "3a", 0, 0, 0]], "relaxed_in": "r²SCAN", "starting_structure": "a guess, made by putting other elements into another crystal's structure, and relaxing or resizing it with learned potentials"}, "values": {"sites": {"Ir": {"isomer_shift_mm_per_s": 0.81, "quadrupole_splitting_mm_per_s": {"from": 4.49, "to": 4.92}, "Vzz_1e21_V_per_m2": {"from": 26.3, "to": 29.2}, "asymmetry": {"from": 0.76, "to": 0.83}, "contact_hyperfine_field_T": null}}}, "ground_state": {"method": "r²SCAN", "program": "dft", "energy_above_hull_meV_per_atom": 0, "magnetic_order": "antiferromagnetic"}, "notes_on_the_results": {"notes": ["The parameters are for atoms at rest. Velocities are for the γ ray of 73 keV. The splitting has the sign of eQVzz, for the ground level's tabulated quadrupole moment Q of +751 mb (Stone, IAEA, INDC(NDS)-0833, 2021).", "At Ir the calculation gives a contact hyperfine field of size 0.0 to 21.6 T.", "By Löwdin's projections in the DFT code, Ir's d orbitals hold 7.97 electrons, and dxy + dx²−y² − (dxz + dyz)/2 − dz² is −0.11, with z along the axis of Vzz. These counts move charge from anions to cations, so they compare only between sites with like neighbours, and to about 0.03 electron. A positive imbalance makes Vzz more positive, but uneven p orbitals, which aren't counted, often outweigh it.", "The isomer shift is against Ir metal, from the density at the nucleus by a straight line that is fitted to the measured shifts of 7 sites. So few sites make the known error itself unsure, and five of them are complex ions, which we calculated in salts of our own choice.", "The remaining notes are on the crystal's structure and ground state.", "In its magnetic order, a distortion strains the crystal by up to 1.0% and shifts atoms by up to 0.03 Å, which is averaged out in the structure that is given."]}, "run_times": {"this_property": ["r²SCAN single point with electric field gradients (12 atoms, 840 k-points, spin-polarised): 9.4 min on 16 vCPUs (Intel Xeon).", "r²SCAN single point with electric field gradients on a coarser k-mesh as a check (12 atoms, 400 k-points, spin-polarised): 2.0 min on 16 vCPUs (Intel Xeon).", "r²SCAN single point (12 atoms, 500 k-points, spin-polarised): 3.5 min on 16 vCPUs (Intel Xeon).", "Together these used 4.0 vCPU-hours."]}}